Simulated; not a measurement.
{"formula": "Ag5GeO4", "space_group": "P2_1/c", "property": "Bader charges", "method": {"name": "r²SCAN, with Bader's analysis of the density", "program": "our DFT code", "known_error": "In our tests on over 100 crystals, our DFT code's and VASP's mean charges of an element differed by 0.01 e in the median, and by about 0.3 e at most, in perchlorates, where our DFT code's match a calculation with all the electrons."}, "notes": ["Sites are numbered by element in the order of the structure's list, and are given only where an element's atoms differ by 0.05 e or more.", "A Bader charge is not an oxidation state: in a salt it's usually smaller, and in an alloy it also counts how the atoms share the space.", "Our own script averages the atoms' charges, and gives any maximum of the density on a bond between two like atoms of a non-metal or metalloid to those atoms.", "The remaining notes are on the crystal's structure and ground state.", "r²SCAN puts Cu's and Ag's filled d levels too high, so such a compound's gap is typically 0.8 to 1.5 eV too narrow, and can close."], "structure": {"cell": {"a": 6.431, "b": 9.896, "c": 11.027, "beta": 123.98}, "sites": [["Ag", "4e", 0.0716, 0.0843, 0.4106], ["Ag", "4e", 0.2003, 0.6219, 0.4252], ["Ag", "4e", 0.3237, 0.094, 0.8023], ["Ag", "4e", 0.3473, 0.125, 0.0584], ["Ag", "4e", 0.4007, 0.6443, 0.1175], ["Ge", "4e", 0.2468, 0.6133, 0.7587], ["O", "4e", 0.0817, 0.7092, 0.5957], ["O", "4e", 0.1141, 0.6406, 0.861], ["O", "4e", 0.2198, 0.0624, 0.2227], ["O", "4e", 0.4327, 0.1553, 0.6424]], "relaxed_in": "r²SCAN", "starting_structure": "a measured one from the Crystallography Open Database"}, "values": {"mean_charges_e": {"Ag": 0.48, "Ge": 2.38, "O": -1.19}, "charges_of_unlike_sites_e": {"Ag1": 0.59, "Ag2": 0.43, "Ag3": 0.37, "Ag4": 0.44, "Ag5": 0.57}, "mean_basin_volumes_Å3": {"Ag": 17.6, "Ge": 7.6, "O": 12.5}}, "ground_state": {"method": "r²SCAN", "program": "our DFT code", "energy_above_hull_meV_per_atom": 0, "magnetic_order": "none"}, "run_times": {"this_property": ["Our DFT code, r²SCAN single point with Bader charges (40 atoms, 72 k-points): 45 s on 16 vCPUs (AMD EPYC)."]}}